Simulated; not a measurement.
{"subject": "Diffusion of one Fe adatom on Si(111), with one H on each top Si atom", "series": ["Adatoms on Si(111), with one H on each top Si atom, in which the adatom changes"], "substrate": "The cell has H₁₈Si₅₄ and one adatom, in 11.53 × 11.53 Å at 120°, and is 25.5 Å high. The slab was cut from the bulk crystal, with 3 bilayers and an H-capped back. The lowest bilayer and its H are held. Its lattice constants are r²SCAN+rVV10's. The clean slab was relaxed in each semilocal method, also from one random shake, which found nothing lower by over 0.02 eV.", "method": {"r²SCAN+rVV10": "Plane-wave PAW in the DFT code, with a cutoff of 510 eV (the middle of a smooth one), 2 × 2 k-points centred on Γ, Gaussian smearing of 0.01 eV extrapolated to zero, and a dipole correction. Spin is collinear, with a free moment. Each site and saddle is converged to 0.03 eV/Å on DFT's own forces, and each saddle's DFT curvature along its path is negative or nearly zero, unless a doubt says otherwise. Forces had an SCF tolerance of 1e-6 eV an atom, which is looser than the default. Each energy had the default, and the program's search for lower electronic states.", "rev-vdW-DF2": "Converged in the same way in the same cell, with a cutoff of 510 eV. r²SCAN+rVV10's points didn't give its barriers, so it had a search of its own, from those paths.", "PBEsol": "Converged in the same way in the same cell, with a cutoff of 510 eV. Its points began at r²SCAN+rVV10's, and it had no search of its own for other sites or paths.", "HSE06+D3(BJ)": "Single points on r²SCAN+rVV10's structures, at 510 eV, with the search for lower electronic states. D3 has its published weights, under which its coefficients can jump along a path, so the barriers are HSE06's without it. Only each route's highest saddle was repeated.", "search": "The learned potential PET-OMat-S v1.0.0, corrected to this case's 142 r²SCAN+rVV10 points, proposed the structures. From 8 unlike places it found 4 sites and traced 11 paths between sites. Exchange with the surface's atoms isn't covered. Every energy here is DFT's, but which sites a saddle joins, and the stability of each point in other directions, rest on that corrected potential. Two uncorrected potentials also relaxed starts on and between the surface's caps. DFT tried 3 proposals of theirs, which gave no site under the lowest until then. Its last rounds also let routes stop at minima beneath the surface that lie above the lowest site, and those then count among its sites.", "left_out": "The energies have no zero-point or thermal part, and no spin–orbit coupling. The cell is neutral, and the surface has no defects but those named."}, "known_errors": ["Against 87 measured barriers on flat faces, mostly of metals, r²SCAN+rVV10's median error is 26% (0.08 eV), more often too high than too low, which misses our mark of 20%. Between cases that share an adatom or a substrate and differ by over 0.1 eV, it has the right order in 169 of 186 pairs, with a mean error of 47% of the mean difference. The measurements have errors too, and those of different laboratories sometimes differ severalfold. Only 9 of them aren't on metals (Ge(001), Si(001), TiO2(110), graphene), and there the median error is 31% (0.09 eV), or 26% in PBEsol.", "Against 26 measured adsorption energies of metal atoms, nearly all on metals, r²SCAN+rVV10's median error is 26% (0.53 eV; always guessing the measured median gives 15%), and it binds too strongly in 21. That misses our mark of 10%.", "A harder search from other starts, begun on another potential, was made for 19 random cases of this sort (4 slower ones, on the less symmetric faces above all, had not ended, and may do worse). It changed 1 of 18 barriers by over 0.03 eV (+0.12 eV), and 3 more had a value in only one of the searches. Rearranged structures are only met by chance, and it met one over 0.1 eV below the usual search's lowest in 4 of those cases. In one its lowest site was 0.1 eV (3%) lower.", "Thicker or wider slabs of this sort weren't tried with an adatom."], "meanings": "An adsorption energy is from the clean slab and the free atom, and is negative where the atom binds. A barrier for hopping is the highest saddle on the lowest route that was found from the adatom's lowest site to a copy of it, less that site's energy. A structure counts as rearranged, and not as a site, if an atom of the slab has left its place, or if the adatom lies over 2 Å below where it would touch the slab from above (by covalent radii). Hydrogen isn't counted in that height, and at a site the hydrogens may have turned, and one may have left its atom, by up to 4.2 Å.", "doubts": ["Some of these results are doubtful; see the notes after them."], "energies_eV": {"adsorption energy": {"r²SCAN+rVV10": -2.591, "rev-vdW-DF2": -2.795, "PBEsol": -3.728, "HSE06+D3(BJ)": -1.408}, "adsorption energy in a structure with a surface bond to H opened": {"r²SCAN+rVV10": -1.273, "rev-vdW-DF2": -1.139}, "adsorption energy in the rearranged structure": {"r²SCAN+rVV10": -3.206}}, "not_found": ["The barrier for hopping in the easiest direction isn't given in r²SCAN+rVV10, PBEsol and HSE06, as r²SCAN+rVV10's lowest route climbs out of the top bilayer, in which the atom lies. That route's top lies 0.85, 0.95 and 0.65 eV above the site.", "The barrier for hopping in the easiest direction isn't given in rev-vdW-DF2, as rev-vdW-DF2's lowest route runs below the site from which it starts, by 0.53 eV on the corrected potential, so the atom may be trapped on the way. That route's top lies 0.85 eV above the site."], "agreement_between_methods": ["The adsorption energy spans 2.320 eV among these 4 methods, or 88% of their mean size.", "The adsorption energy in a structure with a surface bond to H opened spans 0.134 eV among these 2 methods, or 11% of their mean size.", "They agree on the sign of each energy that more than one of them gives."], "sites_and_saddles_in_r²SCAN+rVV10": {"lowest site": {"nearest_neighbours_A": "2 Si at 2.28, 2 Si at 2.33, 2 Si at 2.37", "height_over_the_clean_slab's_outermost_atom_A": -1.83, "most_displaced_atom_of_the_slab": "H, by 0.28 Å", "adatom's_Hirshfeld_moment_muB": 1.79, "cell's_moment_muB": 2.0, "highest_filled_and_lowest_empty_level_at_the_sampled_k_points_from_the_vacuum_eV": {"r²SCAN+rVV10": [-4.32, -3.71], "HSE06+D3(BJ)": [-4.45, -3.44]}, "atoms_around_the_adatom_A": "Fe 0.00 0.00 0.00; Si 1.94 -1.12 -0.41; Si -1.94 1.12 0.44; Si 0.06 2.30 -0.40; Si -1.96 -1.21 -0.40; Si 2.00 1.20 0.41; Si -0.04 -2.33 0.41; H -2.13 1.23 1.92; H 2.13 1.27 1.90; H -0.04 -2.48 1.90; Si 0.02 -0.01 -3.54; Si 0.03 2.22 -2.76; Si -1.91 -1.13 -2.76; Si 1.95 -1.13 -2.77"}, "saddle of the hop, whose barrier isn't given": {"nearest_neighbours_A": "1 H at 1.71, 1 H at 1.73, 2 Si at 2.26, 1 Si at 2.41", "height_over_the_clean_slab's_outermost_atom_A": -0.49, "most_displaced_atom_of_the_slab": "H, by 0.43 Å", "adatom's_Hirshfeld_moment_muB": 2.09, "cell's_moment_muB": 2.0, "highest_filled_and_lowest_empty_level_at_the_sampled_k_points_from_the_vacuum_eV": {"r²SCAN+rVV10": [-4.03, -3.61], "HSE06+D3(BJ)": [-4.37, -3.44]}, "adatom's_rough_share_of_the_motion_along_the_path": 0.91, "atoms_around_the_adatom_A": "Fe 0.00 0.00 0.00; H 0.46 -1.58 0.48; H -0.89 1.40 0.49; Si -1.25 1.50 -1.13; Si 0.59 -1.86 -1.14; Si -1.36 -0.77 -1.83; H 2.49 1.56 0.51; Si 2.47 1.52 -0.99; Si 2.52 -0.70 -1.77; Si 0.62 2.67 -1.83; H -3.23 -1.81 0.48; Si -3.26 -1.83 -1.02"}, "other site 1": {"energy_over_the_lowest_site_eV": 0.34, "nearest_neighbours_A": "2 H at 1.90, 2 Si at 2.25, 1 Si at 2.36, 1 Si at 2.57, 1 H at 2.62, 2 Si at 2.62", "height_over_the_clean_slab's_outermost_atom_A": -0.99, "most_displaced_atom_of_the_slab": "H, by 0.52 Å", "adatom's_Hirshfeld_moment_muB": 1.85, "cell's_moment_muB": 2.0, "highest_filled_and_lowest_empty_level_at_the_sampled_k_points_from_the_vacuum_eV": {"r²SCAN+rVV10": [-4.32, -3.66]}, "atoms_around_the_adatom_A": "Fe 0.00 0.00 0.00; H -0.01 -1.66 0.91; H -1.45 0.82 0.91; Si 0.06 -2.16 -0.61; Si -1.84 1.14 -0.61; Si 2.01 1.16 -0.46; Si -1.87 -1.08 -1.39; H 2.08 1.20 1.05; Si 2.02 -1.06 -1.29; Si 0.09 2.28 -1.29"}, "other site 2": {"energy_over_the_lowest_site_eV": 0.513, "nearest_neighbours_A": "2 H at 1.69, 1 H at 1.82, 1 Si at 2.29, 2 Si at 2.33, 1 Si at 2.66", "height_over_the_clean_slab's_outermost_atom_A": -0.33, "most_displaced_atom_of_the_slab": "H, by 0.66 Å", "adatom's_Hirshfeld_moment_muB": 1.97, "cell's_moment_muB": 2.0, "highest_filled_and_lowest_empty_level_at_the_sampled_k_points_from_the_vacuum_eV": {"r²SCAN+rVV10": [-4.38, -3.69]}, "atoms_around_the_adatom_A": "Fe 0.00 0.00 0.00; H 1.58 -0.46 0.38; H -1.58 -0.47 0.38; H 0.00 1.80 0.26; Si 0.01 0.31 -2.27; Si -1.80 -0.79 -1.24; Si 1.81 -0.79 -1.24; Si 0.00 2.36 -1.22; Si -1.91 -3.06 -1.87; Si 1.92 -3.06 -1.87"}, "other site 3": {"energy_over_the_lowest_site_eV": 0.818, "nearest_neighbours_A": "1 H at 1.54, 1 H at 1.75, 1 Si at 2.25, 1 Si at 2.30, 1 Si at 2.42", "height_over_the_clean_slab's_outermost_atom_A": -0.35, "most_displaced_atom_of_the_slab": "H, by 2.03 Å, with its neighbours 1 Fe at 1.54 Å", "adatom's_Hirshfeld_moment_muB": 2.19, "cell's_moment_muB": 2.0, "highest_filled_and_lowest_empty_level_at_the_sampled_k_points_from_the_vacuum_eV": {"r²SCAN+rVV10": [-5.02, -4.08]}, "atoms_around_the_adatom_A": "Fe 0.00 0.00 0.00; H -0.35 -0.35 1.46; H 1.67 0.36 0.34; Si -1.94 0.24 -1.11; Si 1.91 0.25 -1.26; Si -0.05 1.43 -1.95; H -0.04 -3.14 0.35; Si -0.04 -3.08 -1.14; Si 1.90 -1.99 -1.92; Si -1.95 -1.95 -1.92; H -0.02 3.59 0.34; Si -0.02 3.62 -1.16"}, "rearranged structure": {"energy_over_the_lowest_site_eV": -0.615, "place": "beneath the surface", "nearest_neighbours_A": "1 Si at 2.36, 3 Si at 2.39, 3 Si at 2.70, 2 Si at 2.72, 1 Si at 2.73", "height_over_the_clean_slab's_outermost_atom_A": -3.05, "most_displaced_atom_of_the_slab": "H, by 0.10 Å", "adatom's_Bader_charge_e": 0.21, "adatom's_Hirshfeld_moment_muB": 1.88, "cell's_moment_muB": 2.0, "highest_filled_and_lowest_empty_level_at_the_sampled_k_points_from_the_vacuum_eV": {"r²SCAN+rVV10": [-4.52, -3.7]}, "atoms_around_the_adatom_A": "Fe 0.00 0.00 0.00; Si 0.00 0.00 -2.36; Si -1.95 -1.13 0.79; Si 0.00 2.25 0.79; Si 1.95 -1.13 0.79; Si -1.92 1.11 1.55; Si 0.00 -2.22 1.55; Si 1.92 1.11 1.55; Si 0.00 2.23 -1.56; Si -1.93 -1.12 -1.56; Si 1.93 -1.12 -1.56; H -1.84 1.06 3.04; H 0.00 -2.12 3.04; H 1.84 1.06 3.04"}, "structure with a surface bond to H opened": {"found": "Apart from the search, by a relaxation that began with the atom inside such a bond. Here one Si–H bond has gone from 1.50 to 3.82 Å, with that H 1.60 Å from the adatom. Any other method relaxed this structure.", "nearest_neighbours_A": "1 H at 1.60, 1 Si at 2.42", "height_over_the_clean_slab's_outermost_atom_A": 0.96, "most_displaced_atom_of_the_slab": "H, by 2.42 Å, with its neighbours 1 Fe at 1.60 Å", "adatom's_Hirshfeld_moment_muB": 3.74, "atoms_around_the_adatom_A": "Fe 0.00 0.00 0.00; H 0.24 0.91 1.29; Si -0.06 0.08 -2.42; H 1.85 -3.23 -0.97; Si -0.05 -2.12 -3.23; H -1.96 -3.22 -0.97; H 3.77 0.08 -0.96; Si 1.85 1.18 -3.22; Si -1.96 1.18 -3.22; H 1.86 3.40 -0.96; H -3.88 0.08 -0.96; H -1.97 3.40 -0.96"}}, "in_the_other_searches": {"rev-vdW-DF2": {"lowest site": {"nearest_neighbours_A": "1 Si at 2.29, 1 Si at 2.30, 2 Si at 2.33, 2 Si at 2.35", "size_of_the_adatom's_moment_muB": 1.63}, "saddle of the easiest hop": {"nearest_neighbours_A": "1 H at 1.70, 1 H at 1.73, 2 Si at 2.27, 1 Si at 2.42", "size_of_the_adatom's_moment_muB": 2.01}}}, "clean_surface": {"band_edges_on_a_Γ_centred_3x3_mesh_from_the_vacuum_eV": {"r²SCAN+rVV10": [-4.92, -3.63], "HSE06+D3(BJ)": [-5.15, -3.44]}, "the_same_at_the_k_points_of_the_adatom's_runs,_which_can_miss_the_edges": {"r²SCAN+rVV10": [-4.92, -3.63], "HSE06+D3(BJ)": [-5.15, -3.44]}}, "free_atom": {"moment_muB": {"r²SCAN+rVV10": 4.0, "rev-vdW-DF2": 4.0, "PBEsol": 4.0, "HSE06+D3(BJ)": 4.0}}, "notes_on_the_results": {"doubts": ["The search's lowest site opens no bond of the surface's caps. A separate start, with the atom inside one of the surface's bonds to H, ended with one Si–H bond open, 1.32 eV higher in r²SCAN+rVV10. That is only a local minimum, and the search itself converged a lower one with such a bond open, 0.82 eV above its lowest site.", "The search met a structure in which the atom has gone beneath the surface, or displaced or reacted with its atoms, and which is 0.61 eV lower in r²SCAN+rVV10 and 0.54 eV lower in rev-vdW-DF2. So any barriers are those of a metastable adatom, and the barrier to that structure, which wasn't calculated, may be lower.", "In rev-vdW-DF2 a path between sites that is lower than the hop leads down into a rearranged structure, on the corrected potential. It wasn't counted as a hop, so the atom may well sink or react before it hops, and no rates are given.", "At the lowest site the atom lies within the top layers, with six or more of their atoms around it, so it is no ordinary adatom."]}, "run_times": ["r²SCAN+rVV10 relaxation of a clean slab (72 atoms): 49 s on 16 vCPUs (AMD EPYC).", "search for sites and paths on the learned potential PET-OMat-S v1.0.0 (73 atoms): 62 s on 8 vCPUs (AMD EPYC).", "r²SCAN+rVV10 single points that steer the search in the DFT code, 24 runs (73 atoms): 51 to 523 s each on 16 vCPUs (AMD EPYC, Intel Xeon, Intel Xeon 6975P-C).", "search for sites and paths on the learned potential PET-OMat-S v1.0.0, corrected to the DFT points so far, 15 runs (73 atoms): 318 to 2,999 s each on 8 vCPUs (AMD EPYC).", "r²SCAN+rVV10 points that settle a minimum, and its search for lower states, in the DFT code, 7 runs (73 atoms): 141 to 1,141 s each on 16 vCPUs (AMD EPYC, Intel Xeon).", "r²SCAN+rVV10 points that settle a saddle, and its search for lower states, in the DFT code, 10 runs (73 atoms): 218 to 1,376 s each on 16 vCPUs (AMD EPYC, Intel Xeon).", "search for sites and paths on the learned potential PET-OMat-S v1.0.0, corrected to the DFT points so far, 7 runs (73 atoms): 649 to 1,086 s each on 16 vCPUs (AMD EPYC, Intel Xeon).", "search for sites between the caps, on the learned potential PET-OMat-S v1.0.0 (73 atoms): 31 s on 16 vCPUs (Intel Xeon).", "search for sites between the caps, on the learned potential PET-MAD-S v1.6.0 (73 atoms): 48 s on 16 vCPUs (AMD EPYC).", "r²SCAN+rVV10 single point of a clean slab, with the search for lower states, in the DFT code (72 atoms): 60 s on 16 vCPUs (AMD EPYC).", "r²SCAN+rVV10 states of a free atom in the DFT code (1 atoms): 74 s on 8 vCPUs (AMD EPYC).", "r²SCAN+rVV10 single point of a clean slab, for its band edges, in the DFT code (72 atoms): 6 s on one H200.", "r²SCAN+rVV10 points that settle a minimum, and its search for lower states, in the DFT code (73 atoms): 66 s on one H100.", "rev-vdW-DF2 relaxation of a clean slab, 2 runs (72 atoms): 23 to 64 s each on 16 vCPUs (AMD EPYC).", "rev-vdW-DF2 points that settle a minimum, and its search for lower states, in the DFT code (73 atoms): 49 s on one H100.", "PBEsol relaxation of a clean slab, 2 runs (72 atoms): 12 to 44 s each on 16 vCPUs (AMD EPYC).", "PBEsol points that settle a minimum, and its search for lower states, in the DFT code (73 atoms): 86 s on one H100.", "r²SCAN+rVV10 single points for the adatom's vibrations in the DFT code, 2 runs (73 atoms): 357 to 412 s each on 16 vCPUs (Intel Xeon Platinum 8259CL, Intel Xeon Platinum 8488C).", "rev-vdW-DF2 single point of a clean slab, with the search for lower states, in the DFT code (72 atoms): 39 s on 16 vCPUs (AMD EPYC).", "rev-vdW-DF2 states of a free atom in the DFT code (1 atoms): 270 s on 8 vCPUs (AMD EPYC).", "rev-vdW-DF2 points that settle a saddle, and its search for lower states, in the DFT code, 12 runs (73 atoms): 133 to 1,647 s each on 16 vCPUs (AMD EPYC, Intel Xeon).", "rev-vdW-DF2 points that settle a minimum, and its search for lower states, in the DFT code, 5 runs (73 atoms): 86 to 347 s each on 16 vCPUs (AMD EPYC, Intel Xeon).", "rev-vdW-DF2 single points that steer the search in the DFT code, 20 runs (73 atoms): 31 to 283 s each on 16 vCPUs (AMD EPYC, Intel Xeon).", "PBEsol single point of a clean slab, with the search for lower states, in the DFT code (72 atoms): 54 s on 16 vCPUs (AMD EPYC).", "PBEsol states of a free atom in the DFT code (1 atoms): 42 s on 8 vCPUs (AMD EPYC).", "PBEsol points that settle a saddle, and its search for lower states, in the DFT code (73 atoms): 317 s on 16 vCPUs (Intel Xeon).", "PBEsol points that settle a minimum, and its search for lower states, in the DFT code (73 atoms): 252 s on 16 vCPUs (AMD EPYC).", "HSE06+D3(BJ) single point of a clean slab, with the search for lower states, in the DFT code (72 atoms): 23 s on one H100.", "HSE06+D3(BJ) states of a free atom in the DFT code (1 atoms): 283 s on 8 vCPUs (Intel Xeon).", "HSE06+D3(BJ) single point of a clean slab, for its band edges, in the DFT code (72 atoms): 10 s on one H100.", "HSE06+D3(BJ) single points, with the search for lower states, in the DFT code (73 atoms): 74 s on one H100."]}